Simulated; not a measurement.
{"formula": "ScMgRuPd", "space_group": "P4mm", "property": "relaxed structure and formation energy", "method": {"name": "r²SCAN", "program": "dft", "known_error": "On alloys and other crystals with few anions or none in our tests, it missed measured formation enthalpies by 0.05 eV per atom and volumes by 1.5% on average. Its competing phases and elements may have used any of our builds. Put on one zero, their energies agreed within 0.13 meV per atom in nine of ten, but about one magnetic run in fifty ended in another state."}, "notes": ["A learned potential took the relaxation's first steps, and DFT finished it. No distortion of lower symmetry was looked for, except any that an order of spins or orbitals brings, so the crystal may be unstable against one.", "The hull is built from a list of measured and predicted phases of these elements, in the same method. Most of those were relaxed by a learned potential and then loosely by DFT, which in a few left the potential's cell as it was.", "In our tests the cohesive energies of 22 transition metals missed by 0.4 eV per atom on average, and a compound carries its elements' errors in proportion.", "The states at the Fermi level are averaged over about 0.1 eV.", "Our list of phases has no other structure of this formula, so none was compared."], "structure": {"cell": {"a": 3.219, "c": 6.237}, "sites": [["Sc", "1a", 0, 0, 0], ["Mg", "1a", 0, 0, 0.4767], ["Ru", "1b", 0.5, 0.5, 0.232], ["Pd", "1b", 0.5, 0.5, 0.7253]], "relaxed_in": "r²SCAN", "before_relaxation": {"source": "a calculated one from the Alexandria database", "space_group": "P4mm", "cell": {"a": 3.238, "c": 6.291}, "sites": [["Sc", "1a", 0, 0, 0], ["Mg", "1a", 0, 0, 0.4754], ["Ru", "1b", 0.5, 0.5, 0.2314], ["Pd", "1b", 0.5, 0.5, 0.7238]]}}, "values": {"formation_energy_eV_per_atom": -0.573, "energy_above_hull_meV_per_atom": 70, "cohesive_energy_eV_per_atom": 4.61, "band_gap_eV": 0.0, "states_at_fermi_level_per_eV_per_atom": 0.45, "unenhanced_sommerfeld_coefficient_mJ_per_K2_per_mol_of_atoms": 1.07, "density_g_per_cm3": 7.11, "volume_Å3_per_atom": 16.16, "magnetic_order": "none", "dimensions_of_bonding": 3, "is_polar": true, "nearest_neighbours_Å": {"Sc–Ru": 2.7, "Mg–Ru": 2.74, "Mg–Pd": 2.75}, "neighbours": {"Sc": "4 Ru at 2.70 Å, 4 Pd at 2.85 Å, 2 Mg at 2.97 and 3.26 Å and 4 Sc at 3.22 Å", "Mg": "4 Ru at 2.74 Å, 4 Pd at 2.75 Å, 2 Sc at 2.97 and 3.26 Å and 4 Mg at 3.22 Å", "Ru": "4 Sc at 2.70 Å, 4 Mg at 2.74 Å, 2 Pd at 3.08 and 3.16 Å and 4 Ru at 3.22 Å", "Pd": "4 Mg at 2.75 Å, 4 Sc at 2.85 Å, 2 Ru at 3.08 and 3.16 Å and 4 Pd at 3.22 Å"}, "lowest_mixture_of_other_formulas": [{"formula": "Sc3Ru2Pd", "space_group": "P4/mmm", "share_of_atoms": 0.45, "formation_energy_eV_per_atom": -0.766, "structure_is_from": "OQMD"}, {"formula": "MgPd", "space_group": "Pm-3m", "share_of_atoms": 0.35, "formation_energy_eV_per_atom": -0.717, "structure_is_from": "the Materials Project"}, {"formula": "Mg3Ru2", "space_group": "P4_132", "share_of_atoms": 0.125, "formation_energy_eV_per_atom": -0.138, "structure_is_from": "the Materials Project"}, {"formula": "ScRu2", "space_group": "P6_3/mmc", "share_of_atoms": 0.075, "formation_energy_eV_per_atom": -0.404, "structure_is_from": "the Materials Project"}], "energy_above_that_mixture_meV_per_atom": 70}, "notes_on_the_results": {"notes": ["The formation energy is relative to hcp Sc (ferromagnetic in r²SCAN, unlike the real metal; the moments lower that metal by about 40 meV per Sc atom), hcp Mg, hcp Ru and fcc Pd (ferromagnetic in r²SCAN, unlike the real metal; the moments lower that metal by about 10 meV per Pd atom).", "No lower state came from starting with parallel or opposed spins."]}, "run_times": {"relaxation_and_ground_state": ["The learned potential PET-MAD, first guess at the structure, which DFT may not use (4 atoms): 13 s on 4 vCPUs (AMD EPYC).", "r²SCAN single point, 10 runs: from 5 s (4 atoms, 486 k-points, light settings) to 20 s (8 atoms, 256 k-points, spin-polarised, light settings) on 4 vCPUs, summing to 1.8 min.", "r²SCAN relaxation (4 atoms, 576 k-points, 5 steps): 17 s on 4 vCPUs (AMD EPYC).", "r²SCAN relaxation (4 atoms, 3,150 k-points, 5 steps): 25 s on 16 vCPUs (Intel Xeon).", "r²SCAN single point with band energies (4 atoms, 648 k-points, bands at 306 k-points): 13 s on 4 vCPUs (AMD EPYC).", "Together these used 17 vCPU-minutes."]}}